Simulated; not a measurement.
{"formula": "Ba4Ge3S9Cl2", "space_group": "P6_3", "property": "relaxed structure and ground state", "method": {"name": "revPBE+D3", "program": "dft", "in_general": "The crystal is relaxed with density functional theory in a plane-wave PAW code, using revPBE+D3, with spin. That is revPBE, a GGA functional, with the D3(BJ) correction for dispersion forces. DFT starts from a learned potential's guess (PET-MAD or PET-OMat) where that lies near the starting structure, and from the starting structure too where the guess goes far. A few collinear magnetic orders are tried wherever a moment survives, and the relaxation keeps the starting symmetry unless such an order lowers it. All this is at 0 K, for perfectly ordered crystals, without zero-point energy, spin–orbit coupling or a Hubbard U."}, "values": {"volume_Å3_per_atom": 27.42, "density_g_per_cm3": 3.79, "formation_energy_eV_per_atom": -1.494, "band_gap_eV": 2.58, "least_direct_gap_eV": 2.62, "magnetic_order": "none"}, "structure": {"cell": {"a": 9.744, "c": 12.003}, "sites": [["Ba", "2b", "1/3", "2/3", 0], ["Ba", "6c", 0.075, 0.3282, 0.6831], ["Ge", "6c", 0.1145, 0.4448, 0.3537], ["S", "6c", 0.0736, 0.7584, 0.9407], ["S", "6c", 0.0855, 0.4245, 0.1729], ["S", "6c", 0.1122, 0.6633, 0.4189], ["Cl", "2a", 0, 0, 0.2293], ["Cl", "2b", "1/3", "2/3", 0.74]], "relaxed_in": "revPBE+D3", "starting_structure": "a measured one from the Crystallography Open Database", "before_relaxation": {"space_group": "P6_3", "cell": {"a": 9.82, "c": 12.054}, "sites": [["Ba", "2b", "1/3", "2/3", 0], ["Ba", "6c", 0.0785, 0.329, 0.6831], ["Ge", "6c", 0.1159, 0.4481, 0.3511], ["S", "6c", 0.0699, 0.7499, 0.9385], ["S", "6c", 0.0866, 0.4256, 0.173], ["S", "6c", 0.1166, 0.6652, 0.4149], ["Cl", "2a", 0, 0, 0.2071], ["Cl", "2b", "1/3", "2/3", 0.7396]]}}, "measured": ["Measured at an unlisted temperature: a = 9.820 Å and c = 12.054 Å (Liu et al., Dalton Transactions, 2017; COD 7041862). The relaxed volume is 2.0% smaller. In the measured cell, the relaxed fractional coordinates put every atom within 0.24 Å of its measured place."], "notes_on_the_results": {"notes": ["Relaxed Ba₄Ge₃S₉Cl₂: space group P6_3, 36 atoms in the primitive cell, 27.42 Å³ per atom, 3.79 g/cm³", "Neighbours: Ba1 has 1 Cl at 3.12 Å and 6 S at 3.16 Å [3 more S at 4.02 Å]. Ba2 has 2 Cl at 2.96 and 3.06 Å and 7 S at 3.17 to 3.87 Å [1 more S at 4.44 Å]. Ge has 4 S (2 at 2.18 and 2 at 2.28 Å) [GeS₄ tetrahedron, angles 102 to 115°]. S1 has 1 Ge at 2.18 Å and 3 Ba (1 at 3.16, 1 at 3.17 and 1 at 3.52 Å). S2 has 1 Ge at 2.18 Å and 4 Ba at 3.16 to 3.51 Å. S3 has 2 Ge at 2.28 Å (109° apart) and 2 Ba at 3.39 and 3.87 Å. Cl1 has 3 Ba at 2.96 Å. Cl2 has 4 Ba (3 at 3.06 and 1 at 3.12 Å). The shortest Ge–Ge distance is 3.72 Å and Ba–Ge 3.99 Å.", "Formation energy: −1.494 eV per atom, from bcc Ba (space group Im-3m), Ge (space group Fd-3m), orthorhombic S₈ (space group Fddd) and Cl₂ molecules.", "Magnetism: no moments survive from a start with parallel spins.", "Band gap (revPBE+D3): 2.58 eV, indirect, from M to Γ. The least direct gap is 2.62 eV, at Γ."]}, "run_times": {"this_calculation": ["The learned potential PET-MAD, first guess at the structure, which DFT may not use (36 atoms): 14 s on 4 vCPUs (AMD EPYC).", "revPBE+D3 single point, 2 runs (36 atoms): 23 s (48 k-points) and 60 s (18 k-points, spin-polarised) on 4 vCPUs (AMD EPYC).", "revPBE+D3 relaxation (36 atoms, 18 k-points, 7 steps): 24 s on 16 vCPUs (AMD EPYC).", "revPBE+D3 single point with band energies, 2 runs (36 atoms, 18 k-points): 28 s (bands at 25 k-points) and 55 s (bands at 36 k-points) on 16 vCPUs (AMD EPYC).", "s-dftd3, D3 dispersion energies at several volumes (36 atoms): 1 s on 4 vCPUs (AMD EPYC).", "Together these used 35 vCPU-minutes."]}}